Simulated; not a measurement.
{"material": "CaMg₂ on 4H-SiC(0001)", "family": "contacts to silicon carbide", "design": {"semiconductor": "4H-SiC", "face": "(0001)", "contact": "CaMg2"}, "name": "CaMg₂ on 4H-SiC(0001)", "semiconductor": "4H-SiC", "semiconductor_face": "(0001)", "contact": "CaMg2", "contact_structure": "relaxed from COD 4313238", "contact_space_group": "P6_3/mmc", "spin": "none, so any magnetic order is left out", "terminating_element": null, "segregated_element": null, "method": "Periodic cells of alternating semiconductor and contact, each with two interfaces and its own orientation of the contact, which takes the strain. The learned potential PET-MAD chose each cell's endings and arrangement. Our DFT code then relaxed all but the semiconductor's middle in r²SCAN (PAW, 480 eV). A barrier joins r²SCAN's Fermi level to the bulk's HSE06 band edges through the electrostatic potential in that middle, with spin–orbit coupling in the valence edge. It is the named face's, and the interface energy is the mean of that face's and the opposite one's. The interface energy is against the bulk semiconductor and the strained contact, whose strain energy is the learned potential's, at the chemical potentials given, which are in the middle of any range that is left free, and against the pure element for any added atoms. That with no reservoir has each cell at the potentials that favour it least, of those that the two crystals allow. A relaxation has settled once its forces are under 0.12 eV/Å and the next step promises under 0.03 eV, or once they are under 0.35 eV/Å and two steps have gained under 0.03 eV.", "check_against_measurements": {"summary": "This method failed its comparison with measurements on such contacts. Against 8 published barriers of cleanly laid or reacted contacts on bare 6H-SiC, it was 0.39 eV off (root mean square), and 0.18 eV too high on average. Seven more, on oxygen-covered 3C-SiC, were 0.71 eV too low. Over all 15, the difference between two contacts was 0.51 eV off, which is worse than the 0.41 eV of predicting none, and had the right sign in only 12 of 23 pairs that differ by 0.2 eV or more. Most compounds, and interface energies, are unchecked. The calculated gaps are 0.11 to 0.14 eV under the measured ones in Hara's thesis (Kyoto University). So these values are this method's, and aren't known to be a real contact's.", "properties": {}}, "notes": ["with one cell, the barrier is that of the arrangement found, and another search could give a different one", "on this polar face the barrier is rough, as the potential's slope in the semiconductor's middle is followed in a straight line to the face", "every interface is clean and at 0 K; the search lets the outer 3 to 4 Å of each crystal mix, which for a reactive metal can take up most or all of the contact, as that may be only 11 Å thick", "the search is short and can miss the lowest arrangement, and the barriers have no image lowering or band bending", "the k-mesh is shifted to leave out the zone's centre, so states at a band's very edge aren't sampled; a negative barrier means that the Fermi level lies in the band, and its size is rough", "VASP supplied the band edges' small steps from the k-mesh to the true extrema, and the spin–orbit shift", "the search could add or remove outer atoms, so the element that meets the contact needn't be the one that usually ends this face"], "electron_barrier_eV": 1.21, "hole_barrier_eV": 1.92, "hse06_band_gap_eV": 3.14, "interface_energy_J_per_m2": 1.31, "interface_energy_with_no_reservoir_J_per_m2": 1.31, "values_are": "means over the cells", "cells_without_a_result": 0, "barrier_standard_error_eV": 0.27, "barrier_standard_error_is": "from the 0.27 eV by which such a contact's cells usually scatter", "chemical_potentials_against_the_elements_eV": {"Si": -0.36, "C": -0.36, "Ca": -0.2, "Mg": -0.1}, "cells": [{"contact_face": "(0001)", "contact_strains_percent": [-1.2, -1.2], "area_angstrom2": 32.8, "formula": "C36Ca6Mg12Si36", "electron_barrier_eV": 1.21, "hole_barrier_eV": 1.92, "interface_energy_J_per_m2": 1.31, "rough_electron_barrier_at_the_opposite_face_eV": 2.95, "k_mesh": [6, 6, 1], "largest_force_eV_per_angstrom": 0.07, "relaxation_settled": true, "thickest_mixed_layer_angstrom": 0.0, "contact_atoms": 18, "contact_atoms_over_3.6_angstrom_from_the_semiconductors": 12, "structure_from_the_learned_potential": {"lattice_angstrom": [[6.152, 0.0, 0.0], [-3.076, 5.327, 0.0], [0.02, -1.775, 37.6]], "species": ["Mg", "Mg", "Mg", "Ca", "Mg", "Ca", "C", "C", "C", "C", "Si", "Si", "Si", "Si", "C", "C", "C", "C", "Si", "Si", "Si", "Si", "C", "C", "C", "C", "Si", "Si", "Si", "Si", "C", "C", "C", "C", "Si", "Si", "Si", "Si", "C", "C", "C", "C", "Si", "Si", "Si", "Si", "C", "C", "C", "C", "Si", "Si", "Si", "Si", "C", "C", "C", "C", "Si", "Si", "Si", "Si", "C", "C", "C", "C", "Si", "Si", "Si", "Si", "C", "C", "C", "C", "Si", "Si", "Si", "Si", "Mg", "Mg", "Mg", "Ca", "Mg", "Ca", "Mg", "Mg", "Mg", "Ca", "Mg", "Ca"], "cartesian_positions_angstrom": [[1.516, 4.44, -14.99], [-0.026, 1.772, -14.989], [3.058, 1.775, -14.986], [-1.546, 4.437, -12.507], [1.522, 2.666, -12.477], [4.607, 0.888, -12.106], [-0.017, 5.318, -10.429], [-1.541, 2.677, -10.43], [-3.068, 5.318, -10.428], [1.534, 2.662, -10.359], [3.064, 1.779, -9.812], [0.004, 1.779, -9.811], [1.534, 4.429, -9.81], [-1.542, 4.438, -9.758], [3.076, 1.773, -7.876], [1.536, 4.44, -7.875], [-0.004, 1.773, -7.875], [-1.54, 4.438, -7.852], [4.612, 0.886, -7.261], [3.07, 3.547, -7.255], [0.003, 3.547, -7.254], [1.537, 0.891, -7.255], [0.001, 3.55, -5.345], [1.538, 0.889, -5.346], [3.074, 3.55, -5.345], [4.613, 0.887, -5.348], [1.537, 4.439, -4.733], [3.076, 1.774, -4.733], [-1.539, 4.439, -4.734], [-0.001, 1.774, -4.733], [1.538, 4.44, -2.836], [3.076, 1.776, -2.836], [-1.538, 4.44, -2.836], [0.0, 1.776, -2.836], [0.0, 0.0, -2.205], [-1.538, 2.664, -2.205], [3.076, 0.0, -2.205], [1.538, 2.664, -2.205], [0.0, 0.0, -0.312], [-1.538, 2.664, -0.312], [3.076, 0.0, -0.312], [1.538, 2.664, -0.312], [1.538, 4.44, 0.312], [3.076, 1.776, 0.312], [-1.538, 4.44, 0.312], [0.0, 1.776, 0.312], [1.538, 4.44, 2.199], [3.076, 1.776, 2.199], [-1.538, 4.44, 2.199], [0.0, 1.776, 2.199], [0.0, 3.552, 2.83], [1.538, 0.888, 2.83], [3.076, 3.552, 2.83], [4.614, 0.888, 2.83], [-0.0, 3.554, 4.73], [1.538, 0.89, 4.731], [3.077, 3.553, 4.73], [4.614, 0.891, 4.73], [1.538, 4.442, 5.348], [3.076, 1.778, 5.349], [-1.538, 4.442, 5.349], [0.0, 1.778, 5.349], [3.078, 1.778, 7.248], [0.0, 1.778, 7.247], [-1.537, 4.44, 7.247], [1.539, 4.441, 7.247], [-3.072, 5.33, 7.867], [-0.001, 5.33, 7.867], [1.539, 2.663, 7.867], [4.615, 2.666, 7.875], [1.538, 2.661, 9.773], [-0.005, 5.332, 9.773], [-3.071, 5.333, 9.773], [4.613, 2.666, 9.784], [1.538, 4.441, 10.386], [3.087, 1.784, 10.44], [-1.538, 4.428, 10.441], [-0.012, 1.786, 10.44], [3.078, 5.33, 12.587], [1.541, 2.664, 12.589], [0.004, 5.328, 12.589], [4.615, 2.665, 14.078], [1.54, 0.888, 15.07], [1.539, 4.44, 15.675], [-0.019, 1.789, 17.54], [-1.538, 4.419, 17.544], [3.094, 1.787, 17.543], [1.538, 4.439, 19.454], [1.539, 0.889, 20.089], [4.616, 2.665, 20.805]]}, "structure_relaxed_in_r2scan": {"lattice_angstrom": [[6.152, 0.0, 0.0], [-3.076, 5.327, 0.0], [0.015, -1.772, 37.702]], "species": ["Mg", "Mg", "Mg", "Ca", "Mg", "Ca", "C", "C", "C", "C", "Si", "Si", "Si", "Si", "C", "C", "C", "C", "Si", "Si", "Si", "Si", "C", "C", "C", "C", "Si", "Si", "Si", "Si", "C", "C", "C", "C", "Si", "Si", "Si", "Si", "C", "C", "C", "C", "Si", "Si", "Si", "Si", "C", "C", "C", "C", "Si", "Si", "Si", "Si", "C", "C", "C", "C", "Si", "Si", "Si", "Si", "C", "C", "C", "C", "Si", "Si", "Si", "Si", "C", "C", "C", "C", "Si", "Si", "Si", "Si", "Mg", "Mg", "Mg", "Ca", "Mg", "Ca", "Mg", "Mg", "Mg", "Ca", "Mg", "Ca"], "cartesian_positions_angstrom": [[1.528, 4.433, -15.024], [-0.008, 1.77, -15.024], [3.062, 1.772, -15.035], [-1.552, 4.441, -12.444], [1.521, 2.664, -12.409], [4.608, 0.885, -12.066], [-0.019, 5.317, -10.435], [-1.54, 2.681, -10.436], [-3.064, 5.318, -10.436], [1.535, 2.663, -10.324], [3.06, 1.782, -9.79], [0.007, 1.782, -9.789], [1.534, 4.426, -9.789], [-1.543, 4.44, -9.736], [3.08, 1.771, -7.876], [1.536, 4.444, -7.876], [-0.006, 1.772, -7.876], [-1.539, 4.438, -7.856], [4.612, 0.888, -7.248], [3.069, 3.548, -7.251], [0.002, 3.548, -7.25], [1.536, 0.893, -7.25], [0.0, 3.551, -5.348], [1.537, 0.888, -5.348], [3.074, 3.55, -5.348], [4.613, 0.887, -5.346], [1.538, 4.439, -4.731], [3.076, 1.775, -4.731], [-1.538, 4.439, -4.733], [-0.001, 1.775, -4.731], [1.538, 4.44, -2.836], [3.076, 1.776, -2.836], [-1.538, 4.44, -2.836], [0.0, 1.776, -2.836], [0.0, 0.0, -2.205], [-1.538, 2.664, -2.205], [3.076, 0.0, -2.205], [1.538, 2.664, -2.205], [0.0, 0.0, -0.312], [-1.538, 2.664, -0.312], [3.076, 0.0, -0.312], [1.538, 2.664, -0.312], [1.538, 4.44, 0.312], [3.076, 1.776, 0.312], [-1.538, 4.44, 0.312], [0.0, 1.776, 0.312], [1.538, 4.44, 2.199], [3.076, 1.776, 2.199], [-1.538, 4.44, 2.199], [0.0, 1.776, 2.199], [0.0, 3.552, 2.83], [1.538, 0.888, 2.83], [3.076, 3.552, 2.83], [4.614, 0.888, 2.83], [-0.001, 3.552, 4.73], [1.537, 0.888, 4.732], [3.076, 3.552, 4.73], [4.613, 0.888, 4.73], [1.537, 4.44, 5.341], [3.076, 1.776, 5.343], [-1.538, 4.439, 5.343], [-0.001, 1.777, 5.343], [3.077, 1.778, 7.241], [-0.003, 1.778, 7.241], [-1.539, 4.439, 7.241], [1.537, 4.441, 7.238], [-3.076, 5.33, 7.854], [-0.003, 5.33, 7.855], [1.536, 2.664, 7.854], [4.613, 2.665, 7.871], [1.538, 2.661, 9.758], [-0.004, 5.331, 9.76], [-3.073, 5.331, 9.758], [4.614, 2.665, 9.783], [1.538, 4.441, 10.363], [3.083, 1.782, 10.423], [-1.539, 4.432, 10.423], [-0.007, 1.781, 10.422], [3.08, 5.333, 12.593], [1.536, 2.659, 12.594], [-0.001, 5.329, 12.591], [4.614, 2.664, 14.17], [1.532, 0.892, 15.106], [1.542, 4.438, 15.75], [-0.004, 1.779, 17.631], [-1.525, 4.42, 17.622], [3.1, 1.776, 17.622], [1.546, 4.436, 19.537], [1.547, 0.884, 20.143], [4.625, 2.658, 20.869]]}}], "run_times": ["structure search with the learned potential PET-MAD (90 atoms): 332 s on 16 vCPUs (Intel Xeon).", "r²SCAN relaxation in our DFT code (90 atoms): 189 s on 16 vCPUs (AMD EPYC).", "r²SCAN single point in our DFT code (90 atoms): 339 s on 16 vCPUs (Intel Xeon)."]}